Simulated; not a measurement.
{"series": "Ions by the loss of OMe from SnH(OMe)ₙ, in the gas", "what_changes": "the number of OMe ligands, n", "about": "These values are gathered from the members' own records, and the series may have further members that aren't given here. A pair of members is compared in the methods that have both. The methods disagree on it if two put it in opposite orders, each by more than any stated margin, and it's otherwise too close to tell if one is within that margin. Signs are counted likewise. A percentage is null where the mean size is within the margin. Agreement between methods doesn't show that they're right.", "quantities": [{"quantity": "the threshold at 0 K of dissociative attachment, with the electron on what is lost, in eV", "methods_and_checks": ["A threshold is the least energy that an electron has to bring for the parts at rest, with no barrier or resonance calculated, and a negative one means that the step gives out energy. Single points in PySCF, in a triple-zeta basis with diffuse functions (quadruple zeta for CCSD(T)), on ωB97X-D3(BJ) structures, with a shared spin–orbit shift and, unless the value is vertical, zero-point energy. A member may never have been made. Each ion has the lowest form that any start reached. Other isomers weren't searched for, and may lie lower. Thresholds of attachment aren't checked against measurements."], "members": [{"member": "e⁻ + SnH(OMe) → SnH + OCH3⁻", "ωB97M-V": 1.75, "PBE0-D3(BJ)": 1.73, "r²SCAN-D4": 1.74, "B2GP-PLYP-D3(BJ)": 1.82, "CCSD(T)": 1.8}, {"member": "e⁻ + SnH(OMe)2 → SnH(OMe) + OCH3⁻", "ωB97M-V": 0.24, "PBE0-D3(BJ)": 0.3, "r²SCAN-D4": 0.39, "B2GP-PLYP-D3(BJ)": 0.25, "CCSD(T)": 0.25}, {"member": "e⁻ + SnH(OMe)3 → SnH(OMe)2 + OCH3⁻", "ωB97M-V": 1.76, "PBE0-D3(BJ)": 1.65, "r²SCAN-D4": 1.56, "B2GP-PLYP-D3(BJ)": 1.78, "CCSD(T)": 1.88}], "agreement": {"margin": 0.05, "all methods": {"on_each_member's_sign": {"agree": 3, "disagree": 0}, "on_each_pair's_order": {"agree": 2, "disagree": 1}}, "PBE0-D3(BJ) against ωB97M-V": {"on_each_member's_sign": {"agree": 3, "disagree": 0}, "on_each_pair's_order": {"agree": 2, "disagree": 0, "too_close_to_tell": 1}, "mean_difference": -0.0233, "mean_absolute_difference_as_percent_of_the_mean_size": 5.1, "mean_absolute_difference_in_changes_between_members_as_percent_of_their_mean_size": 11.2}, "r²SCAN-D4 against ωB97M-V": {"on_each_member's_sign": {"agree": 3, "disagree": 0}, "on_each_pair's_order": {"agree": 2, "disagree": 0, "too_close_to_tell": 1}, "mean_difference": -0.02, "mean_absolute_difference_as_percent_of_the_mean_size": 9.6, "mean_absolute_difference_in_changes_between_members_as_percent_of_their_mean_size": 23.0}, "B2GP-PLYP-D3(BJ) against ωB97M-V": {"on_each_member's_sign": {"agree": 3, "disagree": 0}, "on_each_pair's_order": {"agree": 2, "disagree": 0, "too_close_to_tell": 1}, "mean_difference": 0.0333, "mean_absolute_difference_as_percent_of_the_mean_size": 2.7, "mean_absolute_difference_in_changes_between_members_as_percent_of_their_mean_size": 3.9}, "CCSD(T) against ωB97M-V": {"on_each_member's_sign": {"agree": 3, "disagree": 0}, "on_each_pair's_order": {"agree": 2, "disagree": 0, "too_close_to_tell": 1}, "mean_difference": 0.06, "mean_absolute_difference_as_percent_of_the_mean_size": 4.8, "mean_absolute_difference_in_changes_between_members_as_percent_of_their_mean_size": 7.2}}}, {"quantity": "the threshold at 0 K of dissociative ionisation, in eV", "methods_and_checks": ["A threshold is the least energy that an electron has to bring for the parts at rest, with no barrier or resonance calculated, and a negative one means that the step gives out energy. Single points in PySCF, in a triple-zeta basis with diffuse functions (quadruple zeta for CCSD(T)), on ωB97X-D3(BJ) structures, with a shared spin–orbit shift and, unless the value is vertical, zero-point energy. A member may never have been made. Each ion has the lowest form that any start reached. Other isomers weren't searched for, and may lie lower. The check that follows covers only the members that are marked as within it. On 16 measured thresholds of dissociative ionisation (of halomethanes, three hydrides and three carbonyls), ωB97M-V is off by a mean of 0.25 eV (2.1%), which passes the limit of 3% that was set beforehand, as do its trends."], "members": [{"member": "e⁻ + SnH(OMe) → SnH⁺ + OCH3 + 2 e⁻", "ωB97M-V": 10.48, "PBE0-D3(BJ)": 10.46, "r²SCAN-D4": 10.6, "B2GP-PLYP-D3(BJ)": 10.59, "CCSD(T)": 10.64}, {"member": "e⁻ + SnH(OMe)2 → SnH(OMe)⁺ + OCH3 + 2 e⁻", "ωB97M-V": 10.29, "PBE0-D3(BJ)": 10.15, "r²SCAN-D4": 10.16, "B2GP-PLYP-D3(BJ)": 10.29, "CCSD(T)": 10.44}, {"member": "e⁻ + SnH(OMe)3 → SnH(OMe)2⁺ + OCH3 + 2 e⁻", "ωB97M-V": 10.57, "PBE0-D3(BJ)": 10.4, "r²SCAN-D4": 10.39, "B2GP-PLYP-D3(BJ)": 10.56, "CCSD(T)": 10.72}], "agreement": {"margin": 0.05, "all methods": {"on_each_member's_sign": {"agree": 3, "disagree": 0}, "on_each_pair's_order": {"agree": 2, "disagree": 1}}, "PBE0-D3(BJ) against ωB97M-V": {"on_each_member's_sign": {"agree": 3, "disagree": 0}, "on_each_pair's_order": {"agree": 2, "disagree": 1}, "mean_difference": -0.11, "mean_absolute_difference_as_percent_of_the_mean_size": 1.1, "mean_absolute_difference_in_changes_between_members_as_percent_of_their_mean_size": 53.6}, "r²SCAN-D4 against ωB97M-V": {"on_each_member's_sign": {"agree": 3, "disagree": 0}, "on_each_pair's_order": {"agree": 2, "disagree": 1}, "mean_difference": -0.0633, "mean_absolute_difference_as_percent_of_the_mean_size": 1.4, "mean_absolute_difference_in_changes_between_members_as_percent_of_their_mean_size": 107.1}, "B2GP-PLYP-D3(BJ) against ωB97M-V": {"on_each_member's_sign": {"agree": 3, "disagree": 0}, "on_each_pair's_order": {"agree": 2, "disagree": 0, "too_close_to_tell": 1}, "mean_difference": 0.0333, "mean_absolute_difference_as_percent_of_the_mean_size": 0.4, "mean_absolute_difference_in_changes_between_members_as_percent_of_their_mean_size": 42.9}, "CCSD(T) against ωB97M-V": {"on_each_member's_sign": {"agree": 3, "disagree": 0}, "on_each_pair's_order": {"agree": 3, "disagree": 0}, "mean_difference": 0.153, "mean_absolute_difference_as_percent_of_the_mean_size": 1.5, "mean_absolute_difference_in_changes_between_members_as_percent_of_their_mean_size": 3.6}}}, {"quantity": "the threshold at 0 K of dissociative attachment, with the electron on what remains, in eV", "methods_and_checks": ["A threshold is the least energy that an electron has to bring for the parts at rest, with no barrier or resonance calculated, and a negative one means that the step gives out energy. Single points in PySCF, in a triple-zeta basis with diffuse functions (quadruple zeta for CCSD(T)), on ωB97X-D3(BJ) structures, with a shared spin–orbit shift and, unless the value is vertical, zero-point energy. A member may never have been made. Each ion has the lowest form that any start reached. Other isomers weren't searched for, and may lie lower. Thresholds of attachment aren't checked against measurements."], "members": [{"member": "e⁻ + SnH(OMe) → SnH⁻ + OCH3", "ωB97M-V": 2.13, "PBE0-D3(BJ)": 1.89, "r²SCAN-D4": 1.81, "B2GP-PLYP-D3(BJ)": 2.24, "CCSD(T)": 2.17}, {"member": "e⁻ + SnH(OMe)2 → SnH(OMe)⁻ + OCH3", "ωB97M-V": 0.82, "PBE0-D3(BJ)": 0.72, "r²SCAN-D4": 0.75, "B2GP-PLYP-D3(BJ)": 0.91, "CCSD(T)": 0.9}, {"member": "e⁻ + SnH(OMe)3 → SnH(OMe)2⁻ + OCH3", "ωB97M-V": 0.63, "PBE0-D3(BJ)": 0.55, "r²SCAN-D4": 0.51, "B2GP-PLYP-D3(BJ)": 0.74, "CCSD(T)": 0.81}], "agreement": {"margin": 0.05, "all methods": {"on_each_member's_sign": {"agree": 3, "disagree": 0}, "on_each_pair's_order": {"agree": 3, "disagree": 0}}, "PBE0-D3(BJ) against ωB97M-V": {"on_each_member's_sign": {"agree": 3, "disagree": 0}, "on_each_pair's_order": {"agree": 3, "disagree": 0}, "mean_difference": -0.14, "mean_absolute_difference_as_percent_of_the_mean_size": 11.7, "mean_absolute_difference_in_changes_between_members_as_percent_of_their_mean_size": 10.7}, "r²SCAN-D4 against ωB97M-V": {"on_each_member's_sign": {"agree": 3, "disagree": 0}, "on_each_pair's_order": {"agree": 3, "disagree": 0}, "mean_difference": -0.17, "mean_absolute_difference_as_percent_of_the_mean_size": 14.2, "mean_absolute_difference_in_changes_between_members_as_percent_of_their_mean_size": 16.7}, "B2GP-PLYP-D3(BJ) against ωB97M-V": {"on_each_member's_sign": {"agree": 3, "disagree": 0}, "on_each_pair's_order": {"agree": 3, "disagree": 0}, "mean_difference": 0.103, "mean_absolute_difference_as_percent_of_the_mean_size": 8.7, "mean_absolute_difference_in_changes_between_members_as_percent_of_their_mean_size": 1.3}, "CCSD(T) against ωB97M-V": {"on_each_member's_sign": {"agree": 3, "disagree": 0}, "on_each_pair's_order": {"agree": 3, "disagree": 0}, "mean_difference": 0.1, "mean_absolute_difference_as_percent_of_the_mean_size": 8.4, "mean_absolute_difference_in_changes_between_members_as_percent_of_their_mean_size": 9.3}}}]}